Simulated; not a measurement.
{"formula": "AlPO4", "space_group": "P3_121", "property": "electronic permittivity and Born charges", "method": {"name": "HSE06 perturbation theory, with the ions held, on the structure from r²SCAN", "program": "dft", "known_error": "In our tests of HSE06 on 19 crystals without moments, the electronic permittivity was typically 2% from the measured one, and at worst 35% too low."}, "notes": ["The indices and the reflectance, at normal incidence, hold well below the gap and above the vibrations, and the polarisability is by Clausius and Mossotti's relation. A single permittivity is a mean over directions, and the single index and the reflectance follow from the mean electronic permittivity. The principal indices are listed lowest first, and the birefringence is their spread.", "Tensors have x along a and y in the plane of a and b, and a Born tensor is that of the atom at its site's listed position, with a row for each direction of the field. An element's sites are numbered in the structure's order.", "The structure's stability wasn't tested in HSE06.", "The remaining notes are on the crystal's structure and ground state.", "The gap in r²SCAN is typically 20 to 30% too narrow, by our tests."], "structure": {"cell": {"a": 4.952, "c": 10.972}, "sites": [["Al", "3a", 0.4658, 0, "1/3"], ["P", "3b", 0.4659, 0, "5/6"], ["O", "6c", 0.1229, 0.7069, 0.2694], ["O", "6c", 0.1557, 0.7413, 0.7833]], "relaxed_in": "r²SCAN", "starting_structure": "a measured one from the Crystallography Open Database"}, "values": {"electronic_permittivity": 2.28, "refractive_index": 1.51, "principal_refractive_indices": [1.507, 1.507, 1.516], "birefringence": 0.009, "reflectance_below_the_gap": 0.041, "electronic_polarisability_Å3_per_formula_unit": 5.55, "electronic_permittivity_tensor": [[2.27, 0, 0], [0, 2.27, 0], [0, 0, 2.3]], "born_charges_e": [{"site": "Al", "mean": 2.91, "tensor": [[2.57, 0, 0], [0, 3.2, -0.29], [0, 0.26, 2.98]]}, {"site": "P", "mean": 3.58, "tensor": [[3.28, 0, 0], [0, 3.79, -0.26], [0, 0.23, 3.67]]}, {"site": "O1", "mean": -1.62, "tensor": [[-1.19, -0.37, -0.24], [-0.32, -1.91, -0.73], [-0.2, -0.77, -1.77]]}, {"site": "O2", "mean": -1.62, "tensor": [[-1.36, -0.57, -0.35], [-0.54, -1.96, -0.62], [-0.29, -0.64, -1.55]]}]}, "measured": ["Measured: electronic permittivity 2.35 (along c, optical value quoted from Weber's handbook).", "Measured: refractive index 1.524 (berlinite, mean of ordinary and extraordinary indices, wavelength not clearly stated)."], "ground_state": {"method": "r²SCAN", "program": "dft", "energy_above_hull_meV_per_atom": 0, "magnetic_order": "none"}, "run_times": {"this_property": ["HSE06 single point (18 atoms, 18 k-points): 15 s on 16 vCPUs (AMD EPYC).", "HSE06 DFPT permittivity and Born charges with their ground state (18 atoms, 18 k-points): 2.9 min on 16 vCPUs (AMD EPYC).", "Together these used 50 vCPU-minutes."]}}